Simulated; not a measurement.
{"series": "the dangling bonds of one stack, in a stack of nitrided SiO₂ on Si(001)", "what_changes": "its site", "about": "These values are gathered from the members' own records, and the series may have further members that aren't given here. A pair of members is compared in the methods that have both. The methods disagree on it if two put it in opposite orders, each by more than any stated margin, and it's otherwise too close to tell if one is within that margin. Signs are counted likewise. A percentage is null where the mean size is within the margin. Agreement between methods doesn't show that they're right.", "quantities": [{"quantity": "the level 0/−1, in eV over the valence edge of Si", "methods_and_checks": ["Plane-wave PAW DFT, with waves that fade out about a cutoff of 510 eV and end at 561, the one k-point (¼, ¼, ¼) and 0.01 eV of Gaussian smearing. The meta-GGA r²SCAN and the screened hybrid HSE06 each relaxed all the atoms, at a fixed lattice. Each cell is a periodic stack of 200 to 350 atoms or so, and a charge's images are corrected for in a model of layered dielectrics. Each charge has the lowest form that a search found near that site with the charge kept at the defect. Where a level lies outside the stack's gap, one of its charges is only metastable, and may lie several eV over a form that gives its carrier to the bands. A layer's band edges are calculated apart, in the same functional on a k-mesh, and lined up by the potential at its inner atoms. They are the bulk material's, and lack a thin layer's confinement, though a monolayer's are those of the lone sheet. A crystal's have r²SCAN's shift from spin–orbit coupling, which nothing else has, and a glass's lie in the tails of its bands. Against 10 measured levels of dangling bonds at Si and SiC under SiO₂, HSE06 was 0.58 eV off on average (28% of the gap). That failed our check, as it did no better between like cases than predicting no change. On Si its +1/0 levels were on average 0.31 eV too low (28%), and its 0/−1 levels 0.13 eV too high (12%). On SiC those of a C adatom over a second-layer C, which may not be the measured centre, were 2.01 eV too high (62%). Against 46 measured levels of main-group defects in bulk crystals, placed in the middle of such stacks' channels, HSE06 gave a value for 43, and was 0.13 eV off on average (7% of the gap). That missed our marks, but beat predicting no change between like cases. Against 24 measured levels of transition metals placed likewise, HSE06 was 0.18 eV off on average (13% of the gap). That passed our check. Against 9 measured levels in insulators, which are less surely assigned, HSE06 gave a value for 7, and was 0.54 eV off on average (8% of the insulator's calculated gap), mostly too low. That missed our marks, but beat predicting no change between like cases. Against 36 measured valence offsets at insulators, HSE06 was 0.73 eV off on average (36% of their size), mostly too low. That missed our marks, but beat predicting no change between like cases. HSE06's isotropic hyperfine couplings were a median of 22% from 9 measured ones. That missed our marks, but beat predicting no change between like cases."], "members": [{"member": "a dangling bond on N, backed by two Si, 2.0 Å into the amorphous SiO₂ from interface 2, Si(001) under nitrided SiO₂ (at H146)", "HSE06": -0.24, "HISS": 0.05, "TASK": -0.67}, {"member": "a dangling bond on Si, backed by three O, 5.9 Å into the amorphous SiO₂ from interface 1, Si(001) under nitrided SiO₂ (at H148)", "HSE06": 1.85, "HISS": 2.24, "TASK": 1.85, "r²SCAN": 1.53}, {"member": "a dangling bond on Si, backed by three Si (a centre of the Pb family), 1.0 Å into the Si from interface 1, Si(001) under nitrided SiO₂ (at H132)", "HSE06": 1.05, "HISS": 1.38, "TASK": 0.96, "r²SCAN": 0.82}, {"member": "a dangling bond on Si, backed by three Si (a model of the Pb1 centre), 0.6 Å into the Si from interface 2, Si(001) under nitrided SiO₂ (at H136)", "HSE06": 0.88, "HISS": 1.24, "TASK": 0.64, "r²SCAN": 0.63}, {"member": "a dangling bond on Si, backed by three Si, 1.4 Å into the Si from interface 1, Si(001) under nitrided SiO₂ (at H133)", "HSE06": 0.82, "HISS": 1.16, "TASK": 0.53, "r²SCAN": 0.56}], "agreement": {"margin": 0.05, "HISS against HSE06": {"on_each_member's_sign": {"agree": 4, "disagree": 0, "too_close_to_tell": 1}, "on_each_pair's_order": {"agree": 10, "disagree": 0}, "mean_difference": 0.342, "mean_absolute_difference_as_percent_of_the_mean_size": 35.3, "mean_absolute_difference_in_changes_between_members_as_percent_of_their_mean_size": 5.2}, "TASK against HSE06": {"on_each_member's_sign": {"agree": 5, "disagree": 0}, "on_each_pair's_order": {"agree": 10, "disagree": 0}, "mean_difference": -0.21, "mean_absolute_difference_as_percent_of_the_mean_size": 21.7, "mean_absolute_difference_in_changes_between_members_as_percent_of_their_mean_size": 24.0}, "r²SCAN against HSE06": {"on_each_member's_sign": {"agree": 4, "disagree": 0}, "on_each_pair's_order": {"agree": 6, "disagree": 0}, "mean_difference": -0.265, "mean_absolute_difference_as_percent_of_the_mean_size": 23.0, "mean_absolute_difference_in_changes_between_members_as_percent_of_their_mean_size": 8.6}}}, {"quantity": "the formation energy of charge 0, in eV, from the site with its H, with atoms exchanged with their elements", "methods_and_checks": ["Plane-wave PAW DFT, with waves that fade out about a cutoff of 510 eV and end at 561, the one k-point (¼, ¼, ¼) and 0.01 eV of Gaussian smearing. The meta-GGA r²SCAN and the screened hybrid HSE06 each relaxed all the atoms, at a fixed lattice. Each cell is a periodic stack of 200 to 350 atoms or so, and a charge's images are corrected for in a model of layered dielectrics. Each charge has the lowest form that a search found near that site with the charge kept at the defect. Where a level lies outside the stack's gap, one of its charges is only metastable, and may lie several eV over a form that gives its carrier to the bands. A layer's band edges are calculated apart, in the same functional on a k-mesh, and lined up by the potential at its inner atoms. They are the bulk material's, and lack a thin layer's confinement, though a monolayer's are those of the lone sheet. A crystal's have r²SCAN's shift from spin–orbit coupling, which nothing else has, and a glass's lie in the tails of its bands. Against 10 measured levels of dangling bonds at Si and SiC under SiO₂, HSE06 was 0.58 eV off on average (28% of the gap). That failed our check, as it did no better between like cases than predicting no change. On Si its +1/0 levels were on average 0.31 eV too low (28%), and its 0/−1 levels 0.13 eV too high (12%). On SiC those of a C adatom over a second-layer C, which may not be the measured centre, were 2.01 eV too high (62%). Against 46 measured levels of main-group defects in bulk crystals, placed in the middle of such stacks' channels, HSE06 gave a value for 43, and was 0.13 eV off on average (7% of the gap). That missed our marks, but beat predicting no change between like cases. Against 24 measured levels of transition metals placed likewise, HSE06 was 0.18 eV off on average (13% of the gap). That passed our check. Against 9 measured levels in insulators, which are less surely assigned, HSE06 gave a value for 7, and was 0.54 eV off on average (8% of the insulator's calculated gap), mostly too low. That missed our marks, but beat predicting no change between like cases. Against 36 measured valence offsets at insulators, HSE06 was 0.73 eV off on average (36% of their size), mostly too low. That missed our marks, but beat predicting no change between like cases. HSE06's isotropic hyperfine couplings were a median of 22% from 9 measured ones. That missed our marks, but beat predicting no change between like cases."], "members": [{"member": "a dangling bond on N, backed by two Si, 2.0 Å into the amorphous SiO₂ from interface 2, Si(001) under nitrided SiO₂ (at H146)", "HSE06": 2.91, "HISS": 2.96}, {"member": "a dangling bond on Si, backed by three O, 5.9 Å into the amorphous SiO₂ from interface 1, Si(001) under nitrided SiO₂ (at H148)", "HSE06": 1.84, "HISS": 1.93, "r²SCAN": 1.77}, {"member": "a dangling bond on Si, backed by three Si (a centre of the Pb family), 1.0 Å into the Si from interface 1, Si(001) under nitrided SiO₂ (at H132)", "HSE06": 0.96, "HISS": 1.01, "r²SCAN": 0.9}, {"member": "a dangling bond on Si, backed by three Si (a model of the Pb1 centre), 0.6 Å into the Si from interface 2, Si(001) under nitrided SiO₂ (at H136)", "HSE06": 1.24, "HISS": 1.3, "r²SCAN": 1.18}, {"member": "a dangling bond on Si, backed by three Si, 1.4 Å into the Si from interface 1, Si(001) under nitrided SiO₂ (at H133)", "HSE06": 1.2, "HISS": 1.26, "r²SCAN": 1.14}], "agreement": {"margin": 0.05, "all methods": {"on_each_member's_sign": {"agree": 5, "disagree": 0}, "on_each_pair's_order": {"agree": 9, "disagree": 0, "too_close_to_tell": 1}}, "HISS against HSE06": {"on_each_member's_sign": {"agree": 5, "disagree": 0}, "on_each_pair's_order": {"agree": 9, "disagree": 0, "too_close_to_tell": 1}, "mean_difference": 0.062, "mean_absolute_difference_as_percent_of_the_mean_size": 3.8, "mean_absolute_difference_in_changes_between_members_as_percent_of_their_mean_size": 2.0}, "r²SCAN against HSE06": {"on_each_member's_sign": {"agree": 4, "disagree": 0}, "on_each_pair's_order": {"agree": 5, "disagree": 0, "too_close_to_tell": 1}, "mean_difference": -0.0625, "mean_absolute_difference_as_percent_of_the_mean_size": 4.8, "mean_absolute_difference_in_changes_between_members_as_percent_of_their_mean_size": 1.1}}}, {"quantity": "the formation energy of charge −1, in eV, from the site with its H, with atoms exchanged with their elements and the Fermi level at the valence edge of Si", "methods_and_checks": ["Plane-wave PAW DFT, with waves that fade out about a cutoff of 510 eV and end at 561, the one k-point (¼, ¼, ¼) and 0.01 eV of Gaussian smearing. The meta-GGA r²SCAN and the screened hybrid HSE06 each relaxed all the atoms, at a fixed lattice. Each cell is a periodic stack of 200 to 350 atoms or so, and a charge's images are corrected for in a model of layered dielectrics. Each charge has the lowest form that a search found near that site with the charge kept at the defect. Where a level lies outside the stack's gap, one of its charges is only metastable, and may lie several eV over a form that gives its carrier to the bands. A layer's band edges are calculated apart, in the same functional on a k-mesh, and lined up by the potential at its inner atoms. They are the bulk material's, and lack a thin layer's confinement, though a monolayer's are those of the lone sheet. A crystal's have r²SCAN's shift from spin–orbit coupling, which nothing else has, and a glass's lie in the tails of its bands. Against 10 measured levels of dangling bonds at Si and SiC under SiO₂, HSE06 was 0.58 eV off on average (28% of the gap). That failed our check, as it did no better between like cases than predicting no change. On Si its +1/0 levels were on average 0.31 eV too low (28%), and its 0/−1 levels 0.13 eV too high (12%). On SiC those of a C adatom over a second-layer C, which may not be the measured centre, were 2.01 eV too high (62%). Against 46 measured levels of main-group defects in bulk crystals, placed in the middle of such stacks' channels, HSE06 gave a value for 43, and was 0.13 eV off on average (7% of the gap). That missed our marks, but beat predicting no change between like cases. Against 24 measured levels of transition metals placed likewise, HSE06 was 0.18 eV off on average (13% of the gap). That passed our check. Against 9 measured levels in insulators, which are less surely assigned, HSE06 gave a value for 7, and was 0.54 eV off on average (8% of the insulator's calculated gap), mostly too low. That missed our marks, but beat predicting no change between like cases. Against 36 measured valence offsets at insulators, HSE06 was 0.73 eV off on average (36% of their size), mostly too low. That missed our marks, but beat predicting no change between like cases. HSE06's isotropic hyperfine couplings were a median of 22% from 9 measured ones. That missed our marks, but beat predicting no change between like cases."], "members": [{"member": "a dangling bond on N, backed by two Si, 2.0 Å into the amorphous SiO₂ from interface 2, Si(001) under nitrided SiO₂ (at H146)", "HSE06": 2.67, "HISS": 3.01, "r²SCAN": 2.29}, {"member": "a dangling bond on Si, backed by three O, 5.9 Å into the amorphous SiO₂ from interface 1, Si(001) under nitrided SiO₂ (at H148)", "HSE06": 3.69, "HISS": 4.17, "r²SCAN": 3.31}, {"member": "a dangling bond on Si, backed by three Si (a centre of the Pb family), 1.0 Å into the Si from interface 1, Si(001) under nitrided SiO₂ (at H132)", "HSE06": 2.01, "HISS": 2.39, "r²SCAN": 1.72}, {"member": "a dangling bond on Si, backed by three Si (a model of the Pb1 centre), 0.6 Å into the Si from interface 2, Si(001) under nitrided SiO₂ (at H136)", "HSE06": 2.12, "HISS": 2.53, "r²SCAN": 1.81}, {"member": "a dangling bond on Si, backed by three Si, 1.4 Å into the Si from interface 1, Si(001) under nitrided SiO₂ (at H133)", "HSE06": 2.02, "HISS": 2.42, "r²SCAN": 1.71}], "agreement": {"margin": 0.05, "all methods": {"on_each_member's_sign": {"agree": 5, "disagree": 0}, "on_each_pair's_order": {"agree": 9, "disagree": 0, "too_close_to_tell": 1}}, "HISS against HSE06": {"on_each_member's_sign": {"agree": 5, "disagree": 0}, "on_each_pair's_order": {"agree": 9, "disagree": 0, "too_close_to_tell": 1}, "mean_difference": 0.402, "mean_absolute_difference_as_percent_of_the_mean_size": 16.1, "mean_absolute_difference_in_changes_between_members_as_percent_of_their_mean_size": 7.7}, "r²SCAN against HSE06": {"on_each_member's_sign": {"agree": 5, "disagree": 0}, "on_each_pair's_order": {"agree": 9, "disagree": 0, "too_close_to_tell": 1}, "mean_difference": -0.334, "mean_absolute_difference_as_percent_of_the_mean_size": 13.3, "mean_absolute_difference_in_changes_between_members_as_percent_of_their_mean_size": 6.2}}}, {"quantity": "the level +1/0, in eV over the valence edge of Si", "methods_and_checks": ["Plane-wave PAW DFT, with waves that fade out about a cutoff of 510 eV and end at 561, the one k-point (¼, ¼, ¼) and 0.01 eV of Gaussian smearing. The meta-GGA r²SCAN and the screened hybrid HSE06 each relaxed all the atoms, at a fixed lattice. Each cell is a periodic stack of 200 to 350 atoms or so, and a charge's images are corrected for in a model of layered dielectrics. Each charge has the lowest form that a search found near that site with the charge kept at the defect. Where a level lies outside the stack's gap, one of its charges is only metastable, and may lie several eV over a form that gives its carrier to the bands. A layer's band edges are calculated apart, in the same functional on a k-mesh, and lined up by the potential at its inner atoms. They are the bulk material's, and lack a thin layer's confinement, though a monolayer's are those of the lone sheet. A crystal's have r²SCAN's shift from spin–orbit coupling, which nothing else has, and a glass's lie in the tails of its bands. Against 10 measured levels of dangling bonds at Si and SiC under SiO₂, HSE06 was 0.58 eV off on average (28% of the gap). That failed our check, as it did no better between like cases than predicting no change. On Si its +1/0 levels were on average 0.31 eV too low (28%), and its 0/−1 levels 0.13 eV too high (12%). On SiC those of a C adatom over a second-layer C, which may not be the measured centre, were 2.01 eV too high (62%). Against 46 measured levels of main-group defects in bulk crystals, placed in the middle of such stacks' channels, HSE06 gave a value for 43, and was 0.13 eV off on average (7% of the gap). That missed our marks, but beat predicting no change between like cases. Against 24 measured levels of transition metals placed likewise, HSE06 was 0.18 eV off on average (13% of the gap). That passed our check. Against 9 measured levels in insulators, which are less surely assigned, HSE06 gave a value for 7, and was 0.54 eV off on average (8% of the insulator's calculated gap), mostly too low. That missed our marks, but beat predicting no change between like cases. Against 36 measured valence offsets at insulators, HSE06 was 0.73 eV off on average (36% of their size), mostly too low. That missed our marks, but beat predicting no change between like cases. HSE06's isotropic hyperfine couplings were a median of 22% from 9 measured ones. That missed our marks, but beat predicting no change between like cases."], "members": [{"member": "a dangling bond on Si, backed by three O, 5.9 Å into the amorphous SiO₂ from interface 1, Si(001) under nitrided SiO₂ (at H148)", "HSE06": 0.18, "HISS": 0.38, "TASK": -0.12, "r²SCAN": -0.2}, {"member": "a dangling bond on Si, backed by three Si (a centre of the Pb family), 1.0 Å into the Si from interface 1, Si(001) under nitrided SiO₂ (at H132)", "HSE06": -0.23, "HISS": -0.14, "TASK": -0.37}, {"member": "a dangling bond on Si, backed by three Si (a model of the Pb1 centre), 0.6 Å into the Si from interface 2, Si(001) under nitrided SiO₂ (at H136)", "HSE06": -0.12, "HISS": -0.02, "TASK": -0.48, "r²SCAN": -0.37}, {"member": "a dangling bond on Si, backed by three Si, 1.4 Å into the Si from interface 1, Si(001) under nitrided SiO₂ (at H133)", "HSE06": -0.08, "HISS": 0.03, "TASK": -0.47, "r²SCAN": -0.33}], "agreement": {"margin": 0.05, "HISS against HSE06": {"on_each_member's_sign": {"agree": 2, "disagree": 0, "too_close_to_tell": 2}, "on_each_pair's_order": {"agree": 5, "disagree": 0, "too_close_to_tell": 1}, "mean_difference": 0.125, "mean_absolute_difference_as_percent_of_the_mean_size": 82.0, "mean_absolute_difference_in_changes_between_members_as_percent_of_their_mean_size": 26.8}, "TASK against HSE06": {"on_each_member's_sign": {"agree": 3, "disagree": 1}, "on_each_pair's_order": {"agree": 3, "disagree": 2, "too_close_to_tell": 1}, "mean_difference": -0.297, "mean_absolute_difference_as_percent_of_the_mean_size": 195.1, "mean_absolute_difference_in_changes_between_members_as_percent_of_their_mean_size": 63.8}, "r²SCAN against HSE06": {"on_each_member's_sign": {"agree": 2, "disagree": 1}, "on_each_pair's_order": {"agree": 2, "disagree": 0, "too_close_to_tell": 1}, "mean_difference": -0.293, "mean_absolute_difference_as_percent_of_the_mean_size": 231.6, "mean_absolute_difference_in_changes_between_members_as_percent_of_their_mean_size": 43.3}}}, {"quantity": "the formation energy of charge +1, in eV, from the site with its H, with atoms exchanged with their elements and the Fermi level at the valence edge of Si", "methods_and_checks": ["Plane-wave PAW DFT, with waves that fade out about a cutoff of 510 eV and end at 561, the one k-point (¼, ¼, ¼) and 0.01 eV of Gaussian smearing. The meta-GGA r²SCAN and the screened hybrid HSE06 each relaxed all the atoms, at a fixed lattice. Each cell is a periodic stack of 200 to 350 atoms or so, and a charge's images are corrected for in a model of layered dielectrics. Each charge has the lowest form that a search found near that site with the charge kept at the defect. Where a level lies outside the stack's gap, one of its charges is only metastable, and may lie several eV over a form that gives its carrier to the bands. A layer's band edges are calculated apart, in the same functional on a k-mesh, and lined up by the potential at its inner atoms. They are the bulk material's, and lack a thin layer's confinement, though a monolayer's are those of the lone sheet. A crystal's have r²SCAN's shift from spin–orbit coupling, which nothing else has, and a glass's lie in the tails of its bands. Against 10 measured levels of dangling bonds at Si and SiC under SiO₂, HSE06 was 0.58 eV off on average (28% of the gap). That failed our check, as it did no better between like cases than predicting no change. On Si its +1/0 levels were on average 0.31 eV too low (28%), and its 0/−1 levels 0.13 eV too high (12%). On SiC those of a C adatom over a second-layer C, which may not be the measured centre, were 2.01 eV too high (62%). Against 46 measured levels of main-group defects in bulk crystals, placed in the middle of such stacks' channels, HSE06 gave a value for 43, and was 0.13 eV off on average (7% of the gap). That missed our marks, but beat predicting no change between like cases. Against 24 measured levels of transition metals placed likewise, HSE06 was 0.18 eV off on average (13% of the gap). That passed our check. Against 9 measured levels in insulators, which are less surely assigned, HSE06 gave a value for 7, and was 0.54 eV off on average (8% of the insulator's calculated gap), mostly too low. That missed our marks, but beat predicting no change between like cases. Against 36 measured valence offsets at insulators, HSE06 was 0.73 eV off on average (36% of their size), mostly too low. That missed our marks, but beat predicting no change between like cases. HSE06's isotropic hyperfine couplings were a median of 22% from 9 measured ones. That missed our marks, but beat predicting no change between like cases."], "members": [{"member": "a dangling bond on Si, backed by three O, 5.9 Å into the amorphous SiO₂ from interface 1, Si(001) under nitrided SiO₂ (at H148)", "HSE06": 1.66, "HISS": 1.55, "r²SCAN": 1.97}, {"member": "a dangling bond on Si, backed by three Si (a centre of the Pb family), 1.0 Å into the Si from interface 1, Si(001) under nitrided SiO₂ (at H132)", "HSE06": 1.19, "HISS": 1.15}, {"member": "a dangling bond on Si, backed by three Si (a model of the Pb1 centre), 0.6 Å into the Si from interface 2, Si(001) under nitrided SiO₂ (at H136)", "HSE06": 1.36, "HISS": 1.32, "r²SCAN": 1.55}, {"member": "a dangling bond on Si, backed by three Si, 1.4 Å into the Si from interface 1, Si(001) under nitrided SiO₂ (at H133)", "HSE06": 1.28, "HISS": 1.23, "r²SCAN": 1.47}], "agreement": {"margin": 0.05, "all methods": {"on_each_member's_sign": {"agree": 4, "disagree": 0}, "on_each_pair's_order": {"agree": 6, "disagree": 0}}, "HISS against HSE06": {"on_each_member's_sign": {"agree": 4, "disagree": 0}, "on_each_pair's_order": {"agree": 6, "disagree": 0}, "mean_difference": -0.06, "mean_absolute_difference_as_percent_of_the_mean_size": 4.4, "mean_absolute_difference_in_changes_between_members_as_percent_of_their_mean_size": 14.8}, "r²SCAN against HSE06": {"on_each_member's_sign": {"agree": 3, "disagree": 0}, "on_each_pair's_order": {"agree": 3, "disagree": 0}, "mean_difference": 0.23, "mean_absolute_difference_as_percent_of_the_mean_size": 16.0, "mean_absolute_difference_in_changes_between_members_as_percent_of_their_mean_size": 31.6}}}]}